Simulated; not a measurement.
{"formula": "CsMnSbSe3", "space_group": "Cmc2_1", "property": "relaxed structure and formation energy", "method": {"name": "r²SCAN+rVV10", "program": "dft"}, "notes": ["A learned potential took the relaxation's first steps, and DFT finished it. No distortion of lower symmetry was looked for, except any that an order of spins or orbitals brings, so the crystal may be unstable against one.", "The values with spin–orbit coupling rest on a further run, with no atom moved and the spins started along c. All the others leave it out.", "The hull is built from a list of measured and predicted phases of these elements, in the same method. Most of those were relaxed by a learned potential and then loosely by DFT, which in a few left the potential's cell as it was.", "In our tests the cohesive energies of 22 transition metals missed by 0.4 eV per atom on average, and a compound carries its elements' errors in proportion.", "A label such as Se1 counts that element's sites, in the structure's order.", "Our list of phases has no other structure of this formula, so none was compared.", "Its gap is called direct or indirect in the zone of the magnetic cell, which is twice as large as the crystal's primitive cell and folds its bands.", "Without a U, the gap in r²SCAN+rVV10 of a compound with moments on an open d shell can be several times too narrow.", "r²SCAN+rVV10 can choose the wrong magnetic order, or give one to a crystal that really has none."], "structure": {"cell": {"a": 4.169, "b": 15.728, "c": 11.202}, "sites": [["Cs", "4a", 0, 0.2379, 0], ["Mn", "4a", 0, 0.0442, 0.5007], ["Sb", "4a", 0, 0.4989, 0.2525], ["Se", "4a", 0, 0.1221, 0.6959], ["Se", "4a", 0, 0.1224, 0.3061], ["Se", "4a", 0, 0.4501, 0.4816]], "relaxed_in": "r²SCAN+rVV10", "before_relaxation": {"source": "a calculated one, made by putting other elements into a structure from the Materials Project or the Crystallography Open Database and relaxing it with the learned potential PET-OMat", "space_group": "Cmc2_1", "cell": {"a": 4.273, "b": 16.029, "c": 11.381}, "sites": [["Cs", "4a", 0, 0.2403, 0], ["Mn", "4a", 0, 0.0401, 0.4978], ["Sb", "4a", 0, 0.4982, 0.2533], ["Se", "4a", 0, 0.1168, 0.6897], ["Se", "4a", 0, 0.1182, 0.3074], ["Se", "4a", 0, 0.4489, 0.4835]]}}, "values": {"formation_energy_eV_per_atom": -0.852, "energy_above_hull_meV_per_atom": 39, "cohesive_energy_eV_per_atom": 3.38, "band_gap_eV": 0.89, "gap_is_direct": false, "least_direct_gap_eV": 0.91, "density_g_per_cm3": 4.94, "volume_Å3_per_atom": 30.6, "magnetic_order": "antiferromagnetic", "kind_of_order_is_decided_in_this_method": true, "net_moment_μB_per_formula_unit": 0.0, "formation_energy_with_spin_orbit_eV_per_atom": -0.847, "band_gap_with_spin_orbit_eV": 0.83, "dimensions_of_bonding": 3, "is_polar": true, "nearest_neighbours_Å": {"Mn–Se": 2.5, "Sb–Se": 2.68, "Cs–Se": 3.62}, "neighbours": {"Cs": "8 Se at 3.62 to 3.88 Å", "Mn": "4 Se (1 at 2.50, 1 at 2.51 and 2 at 2.57 Å) [MnSe₄ tetrahedron, angles 102 to 121°]", "Sb": "6 Se at 2.68 to 3.14 Å [SbSe₆ octahedron, uneven bonds]", "Se1": "1 Mn at 2.51 Å, 2 Sb at 2.89 Å and 3 Cs (2 at 3.74 and 1 at 3.86 Å)", "Se2": "1 Mn at 2.50 Å, 2 Sb at 2.91 Å and 3 Cs (2 at 3.73 and 1 at 3.88 Å)", "Se3": "2 Mn at 2.57 Å, 2 Sb at 2.68 and 3.14 Å and 2 Cs at 3.62 Å"}, "shortest_distances_of_other_pairs_Å": {"Mn–Sb": 3.55}, "lowest_mixture_of_other_formulas": [{"formula": "Cs2Mn3Se4", "space_group": "Ibam", "share_of_atoms": 0.5, "formation_energy_eV_per_atom": -1.233, "structure_is_from": "the Materials Project"}, {"formula": "CsSb3Se5", "space_group": "P2_1/c", "share_of_atoms": 0.5, "formation_energy_eV_per_atom": -0.55, "structure_is_from": "OQMD"}], "energy_above_that_mixture_meV_per_atom": 39}, "notes_on_the_results": {"notes": ["Through its 4 Se, Mn shares edges with 4 Sb, and corners with 2 Mn (Mn–Se–Mn 109°). Through its 6 Se, Sb shares edges with 4 Mn and 2 Sb, and corners with 2 Sb (Sb–Se–Sb 149°). That count leaves out Cs.", "The formation energy is relative to bcc Cs, antiferromagnetic δ-Mn (lower in r²SCAN+rVV10 than its usual form), rhombohedral Sb and trigonal Se."], "on_the_method": {"known_error": "On compounds with a large volume per atom in our tests, it missed measured formation enthalpies by 0.06 eV per atom and volumes by 1.7% on average. Its competing phases and elements may have used any of our builds. Put on one zero, their energies agreed within 0.13 meV per atom in nine of ten, but about one magnetic run in fifty ended in another state."}}, "run_times": {"relaxation_and_ground_state": ["r²SCAN+rVV10 single point, 3 runs (12 atoms, spin-polarised): from 32 s (48 k-points, light settings) to 45 s (24 k-points) on 4 vCPUs (Intel Xeon), summing to 1.9 min.", "r²SCAN+rVV10 single point, 11 runs (spin-polarised): from 13 s (24 atoms, 24 k-points, light settings) to 43 s (12 atoms, 160 k-points) on 16 vCPUs (Intel Xeon), summing to 4.7 min.", "r²SCAN+rVV10 relaxation, 3 runs (spin-polarised): from 37 s (24 atoms, 12 k-points, 7 steps) to 1.8 min (24 atoms, 60 k-points, 6 steps) on 16 vCPUs (Intel Xeon), summing to 3.2 min.", "r²SCAN+rVV10 single point with band energies, 5 runs (24 atoms, spin-polarised): from 67 s (20 k-points, bands at 16 k-points) to 4.5 min (60 k-points, bands at 85 k-points) on 16 vCPUs (Intel Xeon), summing to 13 min.", "r²SCAN+rVV10+SOC single point with band energies (24 atoms, 20 k-points, bands at 16 k-points): 3.2 min on 16 vCPUs (Intel Xeon).", "Together these used 6.5 vCPU-hours."]}}